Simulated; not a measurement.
{"formula": "NbSe2", "space_group": "P6_3mc", "property": "Bader charges", "method": {"name": "r²SCAN+rVV10, with Bader's analysis of the density", "program": "our DFT code", "known_error": "In our tests on over 100 crystals, our DFT code's and VASP's mean charges of an element differed by 0.01 e in the median, and by about 0.3 e at most, in perchlorates, where our DFT code's match a calculation with all the electrons."}, "notes": ["A Bader charge is not an oxidation state: in a salt it's usually smaller, and in an alloy it also counts how the atoms share the space.", "Our own script averages the atoms' charges, and gives any maximum of the density on a bond between two like atoms of a non-metal or metalloid to those atoms.", "Electrons between the atoms, as in an electride, count as an atom's unless the density has a maximum there.", "The remaining notes are on the crystal's structure and ground state.", "r²SCAN+rVV10 can give a metal moments that are too large, or that the real one lacks, and can choose the wrong order."], "caution": "The crystal's structure or ground state is in some doubt; see the notes after the results.", "values": {"mean_charges_e": {"Nb": 1.53, "Se": -0.77}, "mean_basin_volumes_Å3": {"Nb": 13.9, "Se": 26.6}}, "structure": {"cell": {"a": 3.474, "c": 25.715}, "sites": [["Nb", "2b", "1/3", "2/3", 0], ["Nb", "2b", "1/3", "2/3", 0.2487], ["Se", "2a", 0, 0, 0.0646], ["Se", "2a", 0, 0, 0.435], ["Se", "2b", "1/3", "2/3", 0.684], ["Se", "2b", "1/3", "2/3", 0.8137]], "relaxed_in": "r²SCAN+rVV10", "starting_structure": "a calculated one from the Alexandria database"}, "ground_state": {"method": "r²SCAN+rVV10", "program": "our DFT code", "energy_above_hull_meV_per_atom": 0, "magnetic_order": "ferromagnetic", "kind_of_order_is_decided_in_this_method": false}, "notes_on_the_results": {"notes": ["The remaining notes are on the crystal's structure and ground state.", "The crystal's relaxation moved far from the starting structure.", "The crystal's relaxation began in space group C222_1 with 12 atoms in the primitive cell, and didn't keep that symmetry, though it ended within 0.03 Å of some that it had lacked.", "The magnetic order is undecided, since the lowest states are too close to rank with confidence."]}, "run_times": {"this_property": ["Our DFT code, r²SCAN+rVV10 single point with Bader charges (12 atoms, 320 k-points, spin-polarised): 3.2 min on 16 vCPUs (Intel Xeon)."]}}